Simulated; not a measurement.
{"formula": "Cs2Rb3NpS6", "space_group": "C2/m", "property": "relaxed structure and formation energy", "method": {"name": "r²SCAN+rVV10", "program": "dft", "known_error": "On compounds of Pa to Cm in our tests, with or without rVV10, it missed over 50 measured formation enthalpies by 0.07 to 0.08 eV per atom and 147 volumes by 2.2% on average."}, "notes": ["A learned potential took the relaxation's first steps, and DFT finished it. No distortion of lower symmetry was looked for, except any that an order of spins or orbitals brings, so the crystal may be unstable against one.", "The values with spin–orbit coupling rest on a further run, with no atom moved. All the others leave it out. With Pa to Cm we haven't tested the coupling's effect on the formation energy against measurement, and it can differ much between functionals and between programs.", "The hull is built from a list of measured and predicted phases of these elements, in the same method. Most of those were relaxed by a learned potential and then loosely by DFT, which in a few left the potential's cell as it was.", "In our tests the cohesive energies of Th to Cm missed by up to 1 eV per atom.", "A label such as Rb1 counts that element's sites, in the structure's order.", "The formation energy is relative to bcc Cs, bcc Rb, α-Np and orthorhombic S₈.", "Our list of phases has no other structure of this formula, so none was compared.", "Neptunium has no stable isotope, so this crystal is radioactive.", "With spin–orbit coupling a gap in r²SCAN+rVV10 is usually too narrow, so it needn't be nearer the real one than the gap without."], "caution": "Some of these results are doubtful; see the notes after them.", "values": {"formation_energy_eV_per_atom": -1.298, "energy_above_hull_meV_per_atom": 138, "cohesive_energy_eV_per_atom": 3.58, "band_gap_eV": 0.57, "gap_is_direct": true, "least_direct_gap_eV": 0.57, "density_g_per_cm3": 3.92, "volume_Å3_per_atom": 33.56, "magnetic_order": "none", "formation_energy_with_spin_orbit_eV_per_atom": -1.321, "band_gap_with_spin_orbit_eV": 0.4, "least_direct_gap_with_spin_orbit_eV": 0.45, "dimensions_of_bonding": 3, "is_polar": false, "nearest_neighbours_Å": {"Np–S": 2.49, "Rb–S": 3.2, "Cs–S": 3.4}, "neighbours": {"Cs": "6 S (2 at 3.40, 2 at 3.41 and 2 at 3.46 Å)", "Rb1": "6 S (4 at 3.20 and 2 at 4.08 Å)", "Rb2": "6 S (2 at 3.26, 2 at 3.27 and 2 at 3.78 Å)", "Np": "6 S (2 at 2.49 and 4 at 2.53 Å) [NpS₆ octahedron]", "S1": "1 Np at 2.49 Å, 3 Rb (2 at 3.27 and 1 at 4.08 Å) and 2 Cs at 3.41 Å", "S2": "1 Np at 2.53 Å, 3 Rb (1 at 3.20, 1 at 3.26 and 1 at 3.78 Å) and 2 Cs at 3.40 and 3.46 Å"}, "lowest_mixture_of_other_formulas": [{"formula": "Rb2NpS3", "space_group": "C2/m", "share_of_atoms": 0.5, "formation_energy_eV_per_atom": -1.73, "structure_is_from": "Alexandria"}, {"formula": "Cs2S2", "space_group": "Pbam", "share_of_atoms": 0.333, "formation_energy_eV_per_atom": -1.16, "structure_is_by_analogy": true}, {"formula": "Rb2S2", "space_group": "P-62m", "share_of_atoms": 0.167, "formation_energy_eV_per_atom": -1.103, "structure_is_from": "the Materials Project"}], "energy_above_that_mixture_meV_per_atom": 138}, "structure": {"cell": {"a": 8.273, "b": 13.887, "c": 7.558, "beta": 111.94}, "sites": [["Cs", "4g", 0, 0.1626, 0], ["Rb", "2c", 0, 0, 0.5], ["Rb", "4h", 0, 0.3225, 0.5], ["Np", "2b", 0, 0.5, 0], ["S", "4i", 0.3254, 0, 0.2057], ["S", "8j", 0.1959, 0.3712, 0.2077]], "relaxed_in": "r²SCAN+rVV10", "before_relaxation": {"source": "a calculated one from the Alexandria database", "space_group": "C2/m", "cell": {"a": 8.294, "b": 14.284, "c": 7.834, "beta": 111.55}, "sites": [["Cs", "4g", 0, 0.1672, 0], ["Rb", "2c", 0, 0, 0.5], ["Rb", "4h", 0, 0.3376, 0.5], ["Np", "2b", 0, 0.5, 0], ["S", "4i", 0.3163, 0, 0.1933], ["S", "8j", 0.1925, 0.3746, 0.2047]]}}, "notes_on_the_results": {"notes": ["With a gap as narrow as this crystal's, r²SCAN+rVV10 can put the wrong valley lowest, as it does in Ge.", "The Cs₂S₂ in the mixture lies 13 meV per atom below a measured form, which is in space group Immm (COD 1529661).", "No moments survive from a start with parallel spins. The first, coarse run had moments, which died in the relaxation.", "The band gap is direct, at the zone-boundary point k = (0.5, 0.5, −0.5). The conduction bands are as low at the zone-boundary point k = (0, 1, 0.5), to within 0.01 eV. Here k is in the reciprocal axes of the conventional cell.", "Spin–orbit coupling changes the gap by at most a third, and on average narrows the direct gaps by under a third of the least one, so the bands are taken not to be inverted by it.", "At its size, the gap in r²SCAN+rVV10 is typically 20 to 40% too narrow, by our tests, and can be under half the real one."]}, "run_times": {"relaxation_and_ground_state": ["The learned potential PET-OMat, first guess at the structure, which DFT may not use (12 atoms): 13 s on 4 vCPUs (Intel Xeon).", "r²SCAN+rVV10 single point, 2 runs (12 atoms): 60 s (36 k-points) and 2.5 min (3×3×3 k-mesh, spin-polarised) on 4 vCPUs (Intel Xeon).", "r²SCAN+rVV10 single point, 3 runs (12 atoms): from 35 s (160 k-points) to 84 s (3×3×3 k-mesh, spin-polarised) on 16 vCPUs (Intel Xeon), summing to 2.6 min.", "r²SCAN+rVV10 relaxation, 2 runs (12 atoms, 5×5×5 k-mesh, spin-polarised, 10 steps): 6.8 to 14 min each on 16 vCPUs (Intel Xeon).", "r²SCAN+rVV10 single point with band energies, 2 runs (12 atoms, 4×4×4 k-mesh): 26 s (bands at 12 k-points) and 27 s (bands at 96 k-points) on 16 vCPUs (Intel Xeon).", "r²SCAN+rVV10+SOC single point with band energies, 2 runs (12 atoms, 36 k-points): 79 s (bands at 11 k-points) and 8.6 min (with a search for the band edges over many further k-points) on 16 vCPUs (Intel Xeon).", "Together these used 9.4 vCPU-hours."]}}